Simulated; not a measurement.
{"formula": "Ge4Se3S", "space_group": "Pmn2_1", "property": "Seebeck coefficient against doping and temperature", "of": {"carriers": "electrons"}, "method": {"name": "Boltzmann equation at a constant relaxation time, on HSE06's bands with spin–orbit coupling, as our own script fitted them to its levels and r²SCAN's", "program": "The DFT code and BoltzTraP2 26.3.1", "known_error": "In our tests on 16 doped crystals with gaps under 1 eV in r²SCAN, it missed 66 measured coefficients by 20 μV/K in the median, and nine in ten by under 70. Our checks add no k-points between the lines that a note describes, so a value can occasionally be off by several times what they show, above all where many bands cross near an edge, as in a supercell."}, "notes": ["Each mass is that of one parabolic band with as many electrons and the same conductivity or Seebeck coefficient. Those are of the electrons alone, and count the undoped crystal's own among them.", "The values without an axis are for grains of all orientations side by side.", "While one sign of carrier conducts, the coefficient depends on how the relaxation time changes with energy, and not on its length. The second set of values has scattering in proportion to the density of states, which in doped crystals missed measurements by more, nearly always falling short, and sometimes had the wrong sign.", "Doping only moves the Fermi level in the static crystal's bands, which is crude at 10²¹ per cm³. Phonon drag and polarons are left out, and whether the crystal can be so doped or so heated isn't calculated."], "caution": "Some of these results are doubtful; see the notes after them.", "structure": {"cell": {"a": 11.241, "b": 5.733, "c": 5.728}, "sites": [["Ge", "2a", 0, 0.2075, 0], ["Ge", "2a", 0, 0.7789, 0.5245], ["Ge", "4b", 0.2488, 0.7232, 0.0049], ["Se", "2a", 0, 0.2253, 0.4562], ["Se", "4b", 0.2499, 0.2704, 0.9542], ["S", "2a", 0, 0.7882, 0.9498]], "relaxed_in": "r²SCAN", "starting_structure": "a calculated one from the Alexandria database"}, "values": {"net_doping_per_cm3": [1e+18, 1e+19, 1e+20, 1e+21], "seebeck_coefficient_microvolt_per_K": {"300 K": [-473, -283, -139, -51], "600 K": [-611, -415, -234, -97], "900 K": [-652, -488, -297, -136]}, "seebeck_coefficient_with_scattering_by_density_of_states_microvolt_per_K": {"300 K": [-392, -201, -65, -15], "600 K": [-507, -312, -142, -40], "900 K": [-559, -385, -201, -68]}, "seebeck_coefficient_by_axis_microvolt_per_K": {"a": {"300 K": [-490, -299, -146, -49], "600 K": [-619, -422, -237, -93], "900 K": [-632, -489, -296, -131]}, "b": {"300 K": [-476, -286, -147, -60], "600 K": [-629, -433, -254, -114], "900 K": [-675, -513, -322, -155]}, "c": {"300 K": [null, null, -127, -44], "600 K": [null, null, -216, -84], "900 K": [-655, -467, -277, -121]}}, "conductivity_over_relaxation_time_1e18_per_ohm_m_s": {"300 K": [0.061, 0.61, 5.8, 57], "600 K": [0.059, 0.59, 5.8, 55], "900 K": [0.059, 0.56, 5.6, 53]}, "conductivity_over_relaxation_time_by_axis_1e18_per_ohm_m_s": {"a": {"300 K": [0.062, 0.62, 6.6, 67], "600 K": [0.066, 0.66, 6.7, 64], "900 K": [0.068, 0.65, 6.4, 60]}, "b": {"300 K": [0.042, 0.42, 4.1, 52], "600 K": [0.044, 0.44, 4.5, 52], "900 K": [0.049, 0.47, 4.8, 52]}, "c": {"300 K": [null, null, 6.8, 53], "600 K": [null, null, 6.2, 50], "900 K": [0.059, 0.58, 5.6, 46]}}, "undoped_seebeck_coefficient_microvolt_per_K": {"600 K": null, "900 K": null}, "undoped_seebeck_coefficient_with_scattering_by_density_of_states_microvolt_per_K": {"600 K": null, "900 K": null}, "undoped_seebeck_coefficient_by_axis_microvolt_per_K": {"a": {"600 K": 381, "900 K": 262}, "b": {"600 K": 219, "900 K": 42}, "c": {"600 K": null, "900 K": -478}}, "undoped_conductivity_over_relaxation_time_1e18_per_ohm_m_s": {"600 K": 0.00021, "900 K": 0.016}, "undoped_conductivity_over_relaxation_time_by_axis_1e18_per_ohm_m_s": {"a": {"600 K": 0.00032, "900 K": 0.025}, "b": {"600 K": 0.00018, "900 K": 0.014}, "c": {"600 K": null, "900 K": 0.0098}}, "undoped_carriers_of_each_sign_per_cm3": {"600 K": 1700000000000000.0, "900 K": 1.3e+17}, "fermi_level_above_the_conduction_band_bottom_eV": {"300 K": [-0.07, -0.01, 0.08, 0.28], "600 K": [-0.21, -0.09, 0.04, 0.27], "900 K": [-0.38, -0.2, -0.01, 0.24]}, "conductivity_mass_in_electron_masses": {"300 K": [0.46, 0.46, 0.48, 0.49], "600 K": [0.48, 0.48, 0.49, 0.51], "900 K": [0.5, 0.5, 0.5, 0.54]}, "seebeck_mass_in_electron_masses": {"300 K": [0.86, 0.89, 1.2, 1.7], "600 K": [1.2, 1.3, 1.4, 1.7], "900 K": [1.5, 1.5, 1.5, 1.8]}, "highest_power_factor_over_relaxation_time_1e10_W_per_m_K2_s": {"300 K": 15, "600 K": 52, "900 K": 97}, "doping_at_that_power_factor_per_cm3": {"300 K": 4e+20, "600 K": 9e+20, "900 K": 1e+21}, "seebeck_coefficient_at_that_power_factor_microvolt_per_K": {"300 K": -76, "600 K": -100, "900 K": -136}, "with_a_coefficient_of_at_least_100_microvolt_per_K": {"highest_power_factor_over_relaxation_time_1e10_W_per_m_K2_s": {"300 K": 14}, "doping_at_that_power_factor_per_cm3": {"300 K": 2e+20}, "seebeck_coefficient_at_that_power_factor_microvolt_per_K": {"300 K": -100}}, "gap_of_these_bands_eV": 1.12}, "ground_state": {"method": "r²SCAN", "program": "dft", "energy_above_hull_meV_per_atom": 94, "magnetic_order": "none"}, "notes_on_the_results": {"notes": ["The bands are r²SCAN's, corrected by a fit to HSE06's own levels at 35 k-points. Near the edges the fit misses a point that is left out of it by about 3 meV, on average.", "The bands have a gap of 1.12 eV, against a gap of 0.92 eV in r²SCAN with spin–orbit coupling.", "Within 0.3 eV of their bottom, the conduction bands have minima at a point near k = (0.06, 0.5, 0.47) (one valley, shared by 2 bands) and at the zone-boundary point k = (0, 0.5, 0.5) (one valley, shared by 2 bands, 0.08 eV higher). Here k is in the reciprocal axes of the conventional cell. Valleys with a barrier of under 15 meV between them count as one. Where two bands cross, the interpolation can make the crossing look like a valley.", "The sums count the calculated bands' states within 1.2 eV of the band edges, with BoltzTraP2's limit on the Fermi function's argument (fd._FD_XMAX) set to 60. For the second set, our script finds the mean squared velocity at each energy in bins of 0.005 meV, on up to eight randomly shifted k-meshes.", "BoltzTraP2 interpolated the bands from 2,280 k-points that symmetry leaves distinct, and misses further points near the edges by about 2 meV. The crystal's lattice planes lie up to 11.2 Å apart, so each k-point near a band edge was put on a line of 16 across the zone, at right angles to those planes. As a check, the sums were repeated with lines of half as many, and with a Fourier series that is smoother from one line to the next, each time with other random shifts. That changes the given tables of Seebeck coefficients and conductivities by 5% or less, with a coefficient's size taken as at least 86 μV/K and at most 500. Any that it changes by over 5%, or doesn't give, is null, as is an axis's coefficient wherever its conductivity is. So is any mass or power factor that rests on one, or itself changes by over 10%, or whose best doping isn't settled.", "The undoped crystal's own electrons and holes change the coefficient by 10 μV/K or more up to 10¹⁸ per cm³ at 900 K, and the second set's often at heavier doping and lower temperature too. Those values hang on the gap, and on giving electrons and holes the same relaxation time.", "The undoped values hang on the gap, and the coefficient above all on the assumption that electrons and holes have the same relaxation time. At 600 K they hold only for a perfect crystal, since a real one's defects can outnumber so few carriers. At 300 K so few carriers cross the gap that they aren't given.", "The highest power factor is sought among the dopings of 10¹⁷ to 10²¹ per cm³ that give the coefficient the carriers' own sign, and leave the Fermi level within 0.5 eV of the gap. At 900 K it is still rising at one of those limits. At 300 K its coefficient is under 100 μV/K in size, so the carriers' own conduction of heat would leave a poor thermoelectric.", "The remaining notes are on the crystal's structure and ground state.", "At its size, the gap in r²SCAN is typically 20 to 40% too narrow, by our tests, and can be under half the real one."]}, "run_times": {"this_property": ["r²SCAN+SOC single point with band energies, 41 runs (16 atoms, 24 k-points): from 35 s (bands at 5 k-points) to 5.4 min (bands at 65 k-points) on 16 vCPUs, summing to 91 min.", "Gaussian-process model of a hybrid's correction to the bands, 3 runs: 7 to 11 s each on 4 vCPUs (Intel Xeon), summing to 25 s.", "HSE06+SOC single point with band energies, 3 runs (16 atoms, 8 k-points, light settings): from 3.1 min (bands at 9 k-points) to 4.8 min (bands at 12 k-points) on 32 vCPUs (AMD EPYC), summing to 12 min.", "BoltzTraP2, band interpolation and Boltzmann transport, 3 runs (16 atoms, 40 bands): from 65 s (2,280 irreducible k-points) to 1.7 min (1,558 irreducible k-points) on 4 vCPUs, summing to 4.3 min.", "BoltzTraP2, band interpolation and search for valleys (16 atoms, 40 bands, 601 irreducible k-points): 23 s on 4 vCPUs (Intel Xeon).", "Together these used 31 vCPU-hours."]}}